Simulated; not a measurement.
{"formula": "Sc2TaWC4", "space_group": "P2/m", "property": "orbital make-up of the electronic states", "method": {"name": "r²SCAN, with Löwdin's projections of the states", "program": "our DFT code", "known_error": "In our tests on 61 crystals, our DFT code and VASP agreed within 0.05 eV on a centre and 1 point on a share nine times in ten, but another choice of orbitals often changes a share by 10 to 60% of itself, and typically moves a centre by 0.1 eV, or by 0.3 for an early metal's d and 0.7 for a metal's p."}, "notes": ["Our DFT code projects the states on free atoms' orbitals, made orthogonal by Löwdin's method, and our own script averages over energy, so counts and shares are approximate.", "A shell's centre is the mean energy of the middle 80% of its filled states, over all its element's atoms, and its marks are the means around their 10% and 90% points. Its count includes its share of the bonds, so a formally empty shell has one too.", "Energies are from the Fermi level, and states are counted down to −17 eV. A shell may have gaps between its marks, so its centre is a mean and needn't be a level. Weight in a distant band can pull a mark far out, and the centre too.", "Densities of states are of both spins, and are converged to about 5%, except beside narrow peaks and in dips. Those at the Fermi level are averaged over about 0.1 eV, so beside a steep edge they take in its tail.", "The rest of the states lies in shells that aren't named, such as most elements' outer s, or in no orbital, as between the atoms. Most metals' empty p shells aren't projected on, so their neighbours' counts and shares take in part of that weight.", "The d shell of Sc is wide enough to take in part of the neighbours' states, so its weight in the filled states and at the Fermi level can be too high.", "These states are calculated without spin–orbit coupling, which would split Ta 5d and W 5d."], "values": {"filled_shells": {"Sc 3d": {"electrons_per_atom": 1.8, "centre_eV": null, "lower_mark_eV": null, "upper_mark_eV": -1.3}, "Ta 5d": {"electrons_per_atom": 3.6, "centre_eV": null, "lower_mark_eV": null, "upper_mark_eV": -1.9}, "W 5d": {"electrons_per_atom": 4.4, "centre_eV": null, "lower_mark_eV": null, "upper_mark_eV": -1.8}, "C 2p": {"electrons_per_atom": 3.4, "centre_eV": -3.6, "lower_mark_eV": -5.7, "upper_mark_eV": -1.4}}, "states_at_the_fermi_level_per_eV_per_atom": 0.24, "mean_states_per_eV_per_atom_in_ranges_from_the_fermi_level": {"−1.5 to 0 eV": 0.2, "−0.3 to 0 eV": 0.21, "0 to 0.3 eV": 0.32, "0 to 1.5 eV": 0.3}, "shares_at_the_fermi_level_percent": {"C 2p": 34, "W 5d": 28, "Sc 3d": 18, "Ta 5d": 15, "the rest": 5}, "states_at_the_fermi_level_per_eV_per_atom_of_its_element": {"Sc 3d": 0.17, "Ta 5d": 0.29, "W 5d": 0.54, "C 2p": 0.16}}, "structure": {"cell": {"a": 5.468, "b": 3.155, "c": 5.58, "beta": 109}, "sites": [["Sc", "1a", 0, 0, 0], ["Sc", "1e", 0.5, 0.5, 0], ["Ta", "1f", 0, 0.5, 0.5], ["W", "1g", 0.5, 0, 0.5], ["C", "2m", 0.248, 0, 0.7326], ["C", "2n", 0.2598, 0.5, 0.2682]], "relaxed_in": "r²SCAN", "starting_structure": "a calculated one from the Alexandria database"}, "ground_state": {"method": "r²SCAN", "program": "our DFT code", "energy_above_hull_meV_per_atom": 0, "magnetic_order": "none"}, "notes_on_the_results": {"notes": ["Part of Sc 3d lies far down, among the s bands, which pull its lower mark down to −9.6 eV, and can pull its centre too, which comes out at −3.51 eV, so neither is given as a value.", "Part of Ta 5d lies far down, among the s bands, which pull its lower mark down to −11.0 eV, and can pull its centre too, which comes out at −4.74 eV, so neither is given as a value.", "Part of W 5d lies far down, among the s bands, which pull its lower mark down to −10.3 eV, and can pull its centre too, which comes out at −4.77 eV, so neither is given as a value.", "Within 1.5 eV of the Fermi level the density of states, per eV and atom and averaged over about 0.1 eV, is highest (0.38) at the lower end of that range. Within 1.5 eV of the Fermi level it is lowest (0.14) at −0.65 eV."]}, "run_times": {"this_property": ["Our DFT code, r²SCAN single point with density of states (8 atoms, 539 k-points, 3,549-point k-mesh for the density of states): 25 s on 16 vCPUs (AMD EPYC)."]}}